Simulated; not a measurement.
{"formula": "LaRhO3", "space_group": "Pnma", "property": "point defect", "of": {"defect": "Cl on O's site", "site": ["O", "8d", 0.2004, 0.5493, 0.6951]}, "method": {"name": "HSE06 supercell at one k-point, with the atoms held where r²SCAN left them after a search in PBEsol, and corrected for its size", "program": "VASP 6.6.1, with our DFT code for the band gap and the permittivities, and pydefect 0.10.1 for the correction", "known_error": "Twenty donors' levels were 0.13 eV from measured ones on average, but the eight deeper than 0.1 eV were 0.3 off and the worst 1.2."}, "notes": ["Charges from +1 to −1 were calculated, in a supercell of 80 atoms whose images lie 11.0 Å apart. There, at one mean-value k-point, away from Γ, VASP relaxed eleven defect structures with PBEsol, and then, with r²SCAN, the best at each charge that the defect held. A relaxation stops, often at its first step in the second functional, once it is predicted to gain under 4 meV more in the first or 8 meV in the second, and that gain is counted. One that runs out of steps may have up to 50 meV left. The size correction (after Kumagai and Oba) uses a static permittivity of 21 to 22 by axis. Of two sites it is on the one that is lowest at a charge of +1, by 0.11 eV in PBEsol. Its other charges were started only there, and on another site its levels may differ.", "Only the nearest neighbours are listed, so longer bonds may be left out."], "caution": "Some of these results are doubtful; see the notes after them.", "structure": {"cell": {"a": 5.751, "b": 7.904, "c": 5.516}, "sites": [["La", "4c", 0.0616, 0.25, 0.4843], ["Rh", "4a", 0, 0, 0], ["O", "4c", 0.4759, 0.25, 0.5966], ["O", "8d", 0.2004, 0.5493, 0.6951]], "relaxed_in": "r²SCAN", "starting_structure": "a measured one from the Crystallography Open Database"}, "values": {"host_band_gap_eV": 2.13, "stable_charges": [1, 0], "further_charges_may_be_stable": true, "transition_levels": [{"charges": "+1/0", "above_valence_band_eV": 1.69, "below_conduction_band_eV": 0.44}]}, "ground_state": {"method": "r²SCAN", "program": "our DFT code", "energy_above_hull_meV_per_atom": 0, "magnetic_order": "none"}, "notes_on_the_results": {"notes": ["VASP then ran HSE06 on three of the defect's structures and on the perfect cell, with the atoms held. Those are the states that were stable in r²SCAN or might become so, and the hybrid hasn't tested any other charge. The valence-band top is the perfect cell's highest level, moved by r²SCAN's step from its k-point to the true top, and the gap of 2.1 eV is HSE06's by our DFT code.", "As the Fermi level rises through the gap, the defect's charge goes from +1 to 0. (+1/0) lies 1.69 eV above the valence-band top and 0.44 eV below the conduction-band bottom. No negative state was found to be stable in the gap.", "Counting from the valence-band top, the study from r²SCAN's energies, in the same gap, has (+1/0) at 1.64 eV.", "At a charge of +1, it has 2 Rh at 2.25 Å and 3 La at 2.71 to 2.89 Å, where O had 2 Rh at 2.07 Å and 3 La at 2.40 to 2.75 Å. At a charge of 0, with one unpaired electron and 73% of the atoms' spin on two Rh, it has 2 Rh at 2.23 to 2.26 Å and 3 La at 2.75 to 2.88 Å, where O had 2 Rh at 2.07 Å and 3 La at 2.40 to 2.75 Å.", "At a charge of −1 the extra electrons spread widely from each of the search's usual starting structures that settled in PBEsol, whose conduction band lies too low. A DX centre isn't ruled out.", "The remaining notes are on the crystal's structure and ground state.", "Learned potentials relaxed some other structures of this formula and put them higher, and DFT didn't calculate them, so one may still be lower.", "In our tests on compounds of Rh, Ir, Pd, Pt or Au with oxygen or a halogen, so narrow a gap in r²SCAN was typically 45 to 65% narrower than HSE06's, which may itself be too wide."]}, "run_times": {"this_property": ["Our DFT code, r²SCAN single point (20 atoms, 36 k-points): 9 s on 4 vCPUs (AMD EPYC).", "Our DFT code, HSE06 single point with band energies (20 atoms, 64 k-points, bands at 1 k-point): 3.4 min on 16 vCPUs (AMD EPYC).", "Our DFT code, r²SCAN single point with band energies (20 atoms, 90 k-points, bands at 4 k-points): 16 s on 4 vCPUs (AMD EPYC).", "Our DFT code, r²SCAN DFPT Γ-point phonons, permittivity and Born charges with their ground state (20 atoms, 96 k-points, further k-points of its own for the field's response): 2.0 min on 16 vCPUs (AMD EPYC).", "pydefect, finite-size charge corrections, 16 runs: 2 to 4 s each on 4 vCPUs (AMD EPYC), summing to 42 s.", "Its runs, timed or not, include those on the perfect crystal, and the semilocal search for the defect's structures."]}}